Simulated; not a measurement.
{"formula": "TiAg4", "space_group": "I4/m", "property": "electric field gradients and quadrupole couplings", "method": {"name": "r²SCAN", "program": "dft", "known_error": "In our tests on 74 crystals, none a known magnet or with a U, 83 quadrupole couplings lay typically 10% from the measured ones, but small ones can be far off, and in four salts with nearly degenerate d orbitals Fe's Mössbauer splittings were mostly 1.6 to 3 times too large."}, "notes": ["The gradients are for atoms at rest. Vzz is the tensor's principal value of largest size. A coupling is the size of eQVzz/h, for the isotope's tabulated quadrupole moment Q (Stone, IAEA, INDC(NDS)-0833, 2021).", "The gradients are those of the magnetic state, whose order, uneven filling of the orbitals or slight distortion can give a site a gradient or an asymmetry that the structure's symmetry forbids. Where it makes a site's atoms differ, the largest is given. An NQR line leaves out the hyperfine field of that order, which would split it.", "The remaining notes are on the crystal's structure and ground state.", "r²SCAN can give a metal moments that are too large, or that the real one lacks, and can choose the wrong order."], "caution": "Some of these results are doubtful; see the notes after them.", "values": {"sites": {"Ti": {"Vzz_1e21_V_per_m2": -0.12, "asymmetry": 0.0, "Vzz_axis": "along c", "isotope": "49Ti", "quadrupole_coupling_size_MHz": 0.726, "highest_NQR_line_MHz": 0.156}, "Ag": {"Vzz_1e21_V_per_m2": -3.0, "asymmetry": 0.12}}}, "structure": {"cell": {"a": 6.495, "c": 4.03}, "sites": [["Ti", "2a", 0, 0, 0], ["Ag", "8h", 0.2021, 0.3973, 0]], "relaxed_in": "r²SCAN", "starting_structure": "a calculated one from the Open Quantum Materials Database"}, "ground_state": {"method": "r²SCAN", "program": "dft", "energy_above_hull_meV_per_atom": 72, "magnetic_order": "antiferromagnetic"}, "notes_on_the_results": {"notes": ["At Ag, a coarser mesh of k-points may change the gradient by up to a quarter, or by 0.04 × 10²¹ V/m² where it is small.", "The remaining notes are on the crystal's structure and ground state.", "Learned potentials relaxed some other structures of this formula and put them higher, and DFT didn't calculate them, so one may still be lower."]}, "run_times": {"this_property": ["r²SCAN single point with electric field gradients, 2 runs (10 atoms, spin-polarised): 32 s (1,078 k-points) and 58 s (2,268 k-points) on 16 vCPUs (AMD EPYC)."]}}